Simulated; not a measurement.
{"step": "CH2CCHC(CH2)O* → CH2CCHCCH2* + O*", "face": "PtSi(011)", "about": "Part of a network of reactions for the thermal atomic layer deposition of PtSi on itself. The slab was cut from the crystal at rev-vdW-DF2's lattice (a = 5.657, b = 3.626, c = 5.967 Å), and is 8.2 Å thick, with its lowest 50% of atoms held and Si outermost. In rev-vdW-DF2 it had the lowest surface energy of 37 endings of 9 low-index faces that aren't polar, each in its smallest cell, at chemical potentials midway between those of the film's equilibria with its two neighbouring solids. In rev-vdW-DF2's tests of this slab with Cl, CO and an adatom, a finer k-mesh than the energies' moved an energy of adsorption by up to 0.02 eV (1.4%), and more held layers by 0.11 eV (9.7%), where the percentages are of those energies' mean size.", "method": "Plane-wave PAW DFT in our DFT code. rev-vdW-DF2 made the structures and vibrations, from starts that learned potentials proposed, and r²SCAN+rVV10, optB88-vdW and RPBE are single points on those structures. optB88-vdW is close kin to rev-vdW-DF2, so their agreement shows little, and RPBE has no dispersion, so it binds large fragments too weakly. A star marks what is adsorbed. Each fragment is alone in its cell on a clean face, where a film that grows is crowded and rough. Energies are electronic, with no zero-point energy unless they say so. The slab is Pt48Si48, with its lowest 48 atoms held, in a cell of 1.58 nm² by 27.5 Å, with a dipole correction. Its k-mesh is 2×2 shifted for structures and 2×2 shifted for energies, which are extrapolated from a Gaussian smearing of 0.2 eV. Each energy had a search for lower electronic states. rev-vdW-DF2's also tested for a magnet, and the other methods have spin only where it found one. Wavenumbers are with the slab held still, so by the reduced mass the stretch of a bond to one of its atoms is too low, by up to about half where that atom is much the lighter. Reactants and products are each at their lowest found, and apart, from runs that aren't among those timed here. Atoms count as bonded within 1.22 times the sum of their covalent radii plus 0.1 Å, and hollows of different stacking aren't told apart.", "search": "The learned potential PET-MAD began 18 scans and 40 guesses with the bonds half made, and refined the lowest, which it also tried at 24 other places. Another learned potential climbed from 32 copies of the lowest tops. DFT tried 3 of the lowest paths, and a lower one may exist. Moves between sites and conformers are taken to be faster than the step. One calculator jumped between all these structures, which is the likely cause of any warning on its trajectory's energy.", "known_errors": ["Against 15 barriers of small molecules on Ru, Rh, Ir and NiAl, derived from measurements (three are those of functionals that match molecular beams, one of them RPBE), the mean absolute error was 0.41 eV (46% of the mean size) in rev-vdW-DF2, 0.50 (55%) in r²SCAN+rVV10, 0.35 (39%) in optB88-vdW and 0.16 (18%) in RPBE. On average rev-vdW-DF2 put the 7 from the gas 0.56 eV (77%) too low, the 5 splittings on the surface 0.29 eV (31%) too low and the 3 recombinations 0.28 eV (22%) too high. In rev-vdW-DF2, 29 differences between them of over 0.2 eV (0.87 on average) were 58% off, and 86% had the right sign. So rev-vdW-DF2 missed our pass mark (0.2 eV and 25%, with differences under 50% off and 85% right in sign). RPBE met it. Trends between faces are barely tested. No measured case had a halogen, a precursor or a large ligand, or was on Mo or a silicide.", "A random 162 steps were searched again on PET-MAD alone, about three times as hard and from another seed. In rev-vdW-DF2 its top was over 0.1 eV lower (about 14% of a typical barrier) in 24, and that much higher in 11. Only 10 of the lower ones were converged saddles that lead to the products, and those were at most 0.5 eV lower.", "As a test of the program alone, VASP made r²SCAN+rVV10 single points on the same structures for 1099 steps of smaller fragments without spin. Its barriers differed from our DFT code's by a mean 0.004 eV (0.6% of their mean size), and by at most 0.03."], "outcome": "The top is a saddle that was converged on DFT's forces, with a negative curvature along its mode. DFT relaxations from its two sides gave the structures before and after it. Those could stop at 0.05 eV/Å, so either may be a shelf and no true minimum.", "top_above_the_reactants_eV": {"rev-vdW-DF2": 1.68, "r²SCAN+rVV10": 1.76, "optB88-vdW": 1.7, "RPBE": 1.74, "range": "0.08 eV, 5% of their mean size (0.08 eV without RPBE)"}, "reaction_energy_eV": {"rev-vdW-DF2": 0.4, "r²SCAN+rVV10": 0.4, "optB88-vdW": 0.37, "RPBE": 0.57, "range": "0.20 eV, 46% of their mean size (0.03 eV without RPBE)", "signs": "agree"}, "rates": {"about": "By transition-state theory, at kT/h over the highest in free energy of the top and the two sides, with no tunnelling, diffusion or count of equivalent paths. Where two fragments meet, a constant is per site, and is to be multiplied by both coverages. The adsorbate's atoms vibrate harmonically on a rigid slab, with imaginary modes and those under 50 cm⁻¹ raised to that, which understates the entropy of what is loosely bound.", "°C": [200, 300, 400], "forward": {"rev-vdW-DF2_zero_point_change_to_the_top_eV": -0.12, "rev-vdW-DF2_prefactor_over_the_top_at_300_°C_per_s": "1.8e+13", "log10_rate_constant_per_s": {"rev-vdW-DF2": [-3.5, -0.4, 1.7], "r²SCAN+rVV10": [-4.3, -1.1, 1.1], "optB88-vdW": [-3.6, -0.6, 1.6], "RPBE": [-4.0, -0.9, 1.3], "range": [0.8, 0.7, 0.6], "range_without_RPBE": [0.8, 0.7, 0.6]}}, "backward": {"rev-vdW-DF2_zero_point_change_to_the_top_eV": -0.05, "rev-vdW-DF2_prefactor_over_the_top_at_300_°C_per_s": "2.2e+13", "log10_rate_constant_per_s": {"rev-vdW-DF2": [0.2, 2.6, 4.2], "r²SCAN+rVV10": [-0.7, 1.8, 3.6], "optB88-vdW": [-0.3, 2.1, 3.9], "RPBE": [1.4, 3.6, 5.1], "range": [2.1, 1.8, 1.5], "range_without_RPBE": [0.9, 0.8, 0.6]}}}, "in_rev-vdW-DF2": {"apart": {"CH2CCHC(CH2)O*": "C to 1 Si (×2); O to 1 Si", "CH2CCHCCH2*": "C to 1 Si (×2); C to 1 Pt", "O*": "O to 2 Si"}, "along_the_path": {"before": {"eV_against_the_top_on_the_structures_mesh": -1.26, "parting_C7–O11_Å": 1.39, "bonded": "C to 1 Si; C to 1 Pt and 1 Si; O to 1 Si"}, "top": {"eV_against_the_top_on_the_structures_mesh": 0.0, "parting_C7–O11_Å": 2.1, "bonded": "C to 1 Si (×2); O to 1 Si"}, "after": {"eV_against_the_top_on_the_structures_mesh": -0.3, "parting_C7–O11_Å": 3.12, "bonded": "C to 1 Si (×2); O to 1 Si"}}, "at_the_top": {"bonds_to_the_slab_Å": {"C1–Si(s)": [1.93], "C4–Si(s)": [1.93], "O11–Si(s)": [1.58]}, "own_bonds_Å": {"C1–C4": 1.53, "C4–C5": 1.42, "C5–C7": 1.37, "C7–C8": 1.31}, "bader_charge_e": -2.23, "bader_charges_e": {"C1": -0.61, "C4": -0.63, "C5": 0.06, "C7": -0.11, "C8": 0.08, "O11": -1.31}, "work_function_eV": {"clean": 5.07, "with_it": 4.76}, "largest_move_of_a_slab_atom_Å": 0.22, "wavenumbers_cm-1": "315i 67 129 138 172 189 224 276 298 403 409 564 572 653 724 753 831 838 879 945 1015 1077 1112 1239 1331 1366 1382 1789 2923 2975 2987 3034 3134", "structure_Å": "C1 0.00 0.00 1.59; H2 -0.58 0.59 2.32; H3 1.00 -0.17 2.01; C4 -0.66 -1.34 1.28; C5 -0.20 -2.54 1.87; H6 -0.76 -3.46 1.64; C7 0.97 -2.69 2.56; C8 1.80 -2.46 3.55; H9 1.43 -1.95 4.44; H10 2.83 -2.80 3.52; O11 2.09 -4.16 1.55; Si(s) 0.13 0.97 -0.08; Si(s) -2.13 -1.42 0.02; Si(s) 2.52 -4.43 0.05"}}, "notes_on_the_results": {"doubts": ["O* moves an atom of the slab by 1.6 Å, so it doesn't simply lie on the face as that was cut."]}, "run_times": ["a search for a fragment's poses with the learned potential PET-MAD (107 atoms): 830 s on 16 vCPUs (AMD EPYC).", "a search for a step's saddles with the learned potential PET-MAD (107 atoms): 1,368 s on 16 vCPUs (AMD EPYC).", "rev-vdW-DF2 search for a saddle and its ends in our DFT code, with the learned potential PET-MAD choosing the steps, 2 runs (107 atoms): 551 to 2,143 s each on 16 vCPUs (AMD EPYC, Intel Xeon).", "rev-vdW-DF2 relaxation of a slab in our DFT code (96 atoms): 43 s on 16 vCPUs (AMD EPYC).", "rev-vdW-DF2 single point on a slab in our DFT code, with a search for lower electronic states, 3 runs (96 to 107 atoms): 36 to 983 s each on 16 vCPUs (AMD EPYC, Intel Xeon).", "r²SCAN+rVV10 single point on a slab in our DFT code, with a search for lower electronic states, 2 runs (96 to 107 atoms): 139 to 191 s each on 16 vCPUs (AMD EPYC).", "optB88-vdW single point on a slab in our DFT code, with a search for lower electronic states, 2 runs (96 to 107 atoms): 39 to 84 s each on 16 vCPUs (AMD EPYC).", "RPBE single point on a slab in our DFT code, with a search for lower electronic states, 2 runs (96 to 107 atoms): 25 to 52 s each on 16 vCPUs (AMD EPYC, Intel Xeon).", "searches for saddles and their ends with a learned potential, and not DFT (107 atoms): 31 s on one shared H100.", "rev-vdW-DF2 force constants of an adsorbate by finite differences in our DFT code, 2 runs (107 atoms): 692 to 3,070 s each on 16 vCPUs (AMD EPYC, Intel Xeon)."]}